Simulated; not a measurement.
{"formula": "MgThNpO6", "space_group": "P-31c", "property": "orbital make-up of the electronic states", "method": {"name": "r²SCAN+U (U = 1 eV on Np), with Löwdin's projections of the states", "program": "dft", "known_error": "We haven't tested it with a U on an f shell, and without a U another choice of orbitals often changes a share by 10 to 60% of itself, and typically moves a centre by 0.1 eV, or by 0.3 for an early metal's d and 0.7 for a metal's p."}, "notes": ["The DFT code projects the states on free atoms' orbitals, made orthogonal by Löwdin's method, and our own script averages over energy, so counts and shares are approximate.", "A shell's centre is the mean energy of the middle 80% of its filled states, over all its element's atoms, and its marks are the means around their 10% and 90% points. Its count includes its share of the bonds, so a formally empty shell has one too.", "What a shell has below the lowest energy that is counted, as in the 2s bands of N, O and F, is left out, so its count can be short.", "Energies are from the valence-band top, and states are counted down to −12 eV. A shell may have gaps between its marks, so its centre is a mean and needn't be a level. Weight in a distant band can pull a mark far out, and the centre too.", "The U lowers the filled states of the shell that it acts on and raises the empty ones, so these figures depend on its size.", "In reality the 5f states of Np are much changed by spin–orbit coupling and by correlation, which are left out, so their figures are only a rough guide.", "The shares of the highest filled and the lowest empty state are means over any states that are degenerate with them. Those within 0.3 eV can differ, since a flatter band nearby can outweigh that state.", "In reality the 5f states of Th and Np are much changed by spin–orbit coupling and by correlation, which are left out, so their figures are only a rough guide.", "The rest of the states lies in shells that aren't named, such as most elements' outer s, or in no orbital, as between the atoms. Most metals' empty p shells aren't projected on, so their neighbours' counts and shares take in part of that weight.", "The d shells of Th and Np are wide enough to take in part of the neighbours' states, so their weight in the filled states can be too high.", "The f shell of Th is empty in the free atom, so its count is mixed in from other states, and its weight in the filled states depends much on the projection.", "These states are calculated without spin–orbit coupling, which would split Th 5f and Th 6d.", "The remaining notes are on the crystal's structure and ground state.", "The ground state's moments on neptunium are the spins alone, without the orbital moments that spin–orbit coupling brings. The real moments on neptunium, and their order, may be quite different, or they may vanish.", "With spin–orbit coupling a gap in r²SCAN+U is usually too narrow, so it needn't be nearer the real one than the gap without.", "r²SCAN+U can choose the wrong magnetic order, or give one to a crystal that really has none."], "caution": "The crystal's structure or ground state is in some doubt; see the notes after the results.", "values": {"filled_shells": {"Th 6d": {"electrons_per_atom": 1.3, "centre_eV": -2.9, "lower_mark_eV": -4.1, "upper_mark_eV": -1.1}, "Th 5f": {"electrons_per_atom": 0.6, "centre_eV": -1.8, "lower_mark_eV": -3.2, "upper_mark_eV": -0.7}, "Np 6d": {"electrons_per_atom": 1.7, "centre_eV": -3.39, "lower_mark_eV": -4.2, "upper_mark_eV": -2.1}, "Np 5f": {"electrons_per_atom": 3.5, "centre_eV": -1.45, "lower_mark_eV": -2.9, "upper_mark_eV": -0.3}, "O 2p": {"electrons_per_atom": 4.7, "centre_eV": -2.14, "lower_mark_eV": -3.8, "upper_mark_eV": -0.7}}, "shares_within_0.3_eV_of_the_valence_band_top_percent": {"O 2p": 67, "Np 5f": 26, "Th 5f": 1, "Th 6d": 1, "the rest": 6}, "shares_within_0.3_eV_of_the_conduction_band_bottom_percent": {"Np 5f": 86, "O 2p": 10, "Th 6d": 1, "Th 5f": 1, "the rest": 1}, "shares_of_the_highest_filled_state_percent": {"O 2p": 88, "Np 5f": 5, "Th 5f": 1, "the rest": 6}, "shares_of_the_lowest_empty_state_percent": {"Np 5f": 85, "O 2p": 9, "Th 5f": 2, "Th 6d": 1, "the rest": 3}}, "structure": {"cell": {"a": 5.382, "c": 10.079}, "sites": [["Mg", "2c", "1/3", "2/3", 0.25], ["Th", "2b", 0, 0, 0], ["Np", "2d", "2/3", "1/3", 0.25], ["O", "12i", 0.0052, 0.3532, 0.638]], "relaxed_in": "r²SCAN+U (U = 1 eV on Np)", "starting_structure": "a calculated one from the Alexandria database"}, "ground_state": {"method": "r²SCAN+U", "program": "dft", "energy_above_hull_meV_per_atom": 67, "magnetic_order": "antiferromagnetic", "kind_of_order_is_decided_in_this_method": false}, "notes_on_the_results": {"notes": ["The remaining notes are on the crystal's structure and ground state.", "The magnetic order is undecided, since the lowest states are too close to rank with confidence.", "The electrons with a U may settle in several states, and this is the lowest that a search found in this cell."]}, "run_times": {"this_property": ["r²SCAN+U single point with density of states (18 atoms, 108 k-points, 864-point k-mesh for the density of states, spin-polarised): 47 s on 16 vCPUs (AMD EPYC)."]}}